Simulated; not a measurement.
{"formula": "CaGd2O4", "space_group": "Cmcm", "property": "relaxed structure and formation energy", "method": {"name": "r²SCAN", "program": "dft", "known_error": "On oxides and halides in our tests, it missed measured formation enthalpies by 0.07 eV per atom and volumes by 1% on average. Its competing phases and elements may have used any of our builds. Put on one zero, their energies agreed within 0.13 meV per atom in nine of ten, but about one magnetic run in fifty ended in another state."}, "notes": ["A learned potential took the relaxation's first steps, and DFT finished it. No distortion of lower symmetry was looked for, except any that an order of spins or orbitals brings, so the crystal may be unstable against one.", "The hull is built from a list of measured and predicted phases of these elements, in the same method. Most of those were relaxed by a learned potential and then loosely by DFT, which in a few left the potential's cell as it was.", "A label such as O1 counts that element's sites, in the structure's order.", "The formation energy is relative to fcc Ca, ferromagnetic hcp Gd and O₂ molecules.", "The relaxed crystal is itself among the listed phases, one from the Materials Project.", "The gap in r²SCAN is typically 20 to 30% too narrow, by our tests.", "r²SCAN can choose the wrong magnetic order, or give one to a crystal that really has none."], "caution": "Some of these results are doubtful; see the notes after them.", "structure": {"cell": {"a": 3.344, "b": 11.167, "c": 11.009}, "sites": [["Ca", "4c", 0, 0.1125, 0.25], ["Gd", "8f", 0, 0.368, 0.0753], ["O", "4a", 0, 0, 0], ["O", "4c", 0, 0.4711, 0.25], ["O", "8f", 0, 0.268, 0.6144]], "relaxed_in": "r²SCAN", "before_relaxation": {"source": "a calculated one from the Materials Project", "space_group": "Cmcm", "cell": {"a": 3.371, "b": 11.249, "c": 11.062}, "sites": [["Ca", "4c", 0, 0.111, 0.25], ["Gd", "8f", 0, 0.3679, 0.0749], ["O", "4a", 0, 0, 0], ["O", "4c", 0, 0.4712, 0.25], ["O", "8f", 0, 0.2667, 0.614]]}}, "values": {"formation_energy_eV_per_atom": -3.486, "energy_above_hull_meV_per_atom": 92, "cohesive_energy_eV_per_atom": 6.56, "band_gap_eV": 3.4, "gap_is_direct": false, "least_direct_gap_eV": 3.46, "density_g_per_cm3": 6.76, "volume_Å3_per_atom": 14.68, "magnetic_order": "antiferromagnetic", "kind_of_order_is_decided_in_this_method": true, "net_moment_μB_per_formula_unit": 0.0, "dimensions_of_bonding": 3, "is_polar": false, "nearest_neighbours_Å": {"Gd–O": 2.24, "Ca–O": 2.3}, "neighbours": {"Ca": "8 O (2 at 2.30, 4 at 2.61 and 2 at 3.03 Å, the nearest two 93° apart)", "Gd": "6 O at 2.24 to 2.38 Å [GdO₆ octahedron, angles 82 to 100°]", "O1": "4 Gd at 2.38 Å and 2 Ca at 3.03 Å", "O2": "2 Gd at 2.24 Å and 2 Ca at 2.30 Å", "O3": "3 Gd (2 at 2.30 and 1 at 2.37 Å) and 2 Ca at 2.61 Å"}, "shortest_distances_of_other_pairs_Å": {"Ca–Ca": 3.34, "Gd–Gd": 3.34, "Ca–Gd": 3.44}, "lowest_mixture_of_other_formulas": [{"formula": "Gd2O3", "space_group": "Ia-3", "share_of_atoms": 0.714, "formation_energy_eV_per_atom": -3.722, "structure_is_from": "the Materials Project"}, {"formula": "CaO", "space_group": "Fm-3m", "share_of_atoms": 0.286, "formation_energy_eV_per_atom": -3.219, "structure_is_from": "the Materials Project"}], "energy_above_that_mixture_meV_per_atom": 92}, "notes_on_the_results": {"notes": ["Through its 8 O, Ca shares faces with 2 Ca, edges with 10 Gd, and corners with 2 Ca and 4 Gd. Through its 6 O, Gd shares edges with 5 Ca and 5 Gd, and corners with 2 Ca and 3 Gd (Gd–O–Gd 118 to 180°).", "Another structure of this formula, one from the Materials Project in space group Pnma, lies 17 meV per atom below the crystal. That structure has a formation energy of −3.503 eV per atom and 14.2 Å³ per atom, and is listed with 28 atoms in its primitive cell. On its own mesh of k-points, that structure's gap is 3.8 eV in r²SCAN (a full calculation may find another magnetic order, and a gap that differs by about 1 eV).", "In rougher runs, whose k-points may differ, another magnetic order lies only 1.5 meV per Gd above the one that is given, and has a gap in r²SCAN that is about 0.3 eV narrower.", "The band gap is indirect, from Γ to the zone-boundary point k = (0, 1, 0). The least direct gap lies at the zone-boundary point k = (0, 1, 0). Here k is in the reciprocal axes of the conventional cell."]}, "run_times": {"relaxation_and_ground_state": ["The learned potential PET-OMat, first guess at the structure, which DFT may not use (14 atoms): 12 s on 4 vCPUs (AMD EPYC).", "r²SCAN single point, 10 runs (spin-polarised): from 19 s to 35 s (both of those: 28 atoms, 24 k-points, light settings) on 4 vCPUs (AMD EPYC), summing to 4.5 min.", "r²SCAN single point, 7 runs (spin-polarised): from 9 s (28 atoms, 24 k-points, light settings) to 23 s (14 atoms, 192 k-points) on 16 vCPUs (AMD EPYC), summing to 1.8 min.", "r²SCAN relaxation (14 atoms, 81 k-points, spin-polarised, 6 steps): 15 s on 16 vCPUs (AMD EPYC).", "r²SCAN single point with band energies, 2 runs (14 atoms, 192 k-points, spin-polarised): 18 s (bands at 15 k-points) and 33 s (bands at 82 k-points) on 16 vCPUs (AMD EPYC).", "Together these used 65 vCPU-minutes."]}}